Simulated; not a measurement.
{"material": "amorphous H₃₇B₃₆Si₂₇ at 2.069 g/cm³", "nominal_atomic_percent": {"B": 36.0, "H": 37.0, "Si": 27.0}, "how_its_cells_were_made": "Learned potentials (NEPs) cooled 6 melts of about 136 atoms (starting temperature 2000 to 2300 K) at 4.4 to 20 K/ps, at the stated density. Of several coolings of each, the amorphous one of lowest energy was annealed by the learned potential PET-MAD. The amorphous ones were 6 from NEP89. VASP, in r²SCAN+rVV10 without spin, then relaxed each glass's atoms at 0 K. Springs hindered gas molecules from forming while it was hot. The density is an input. So fast a quench leaves far more dangling bonds than a real film has, and the composition may really crystallise or unmix.", "cell": "Number 3 of 6. One cell's values scatter about the glass's.", "atoms_in_the_cell": {"B": 49, "H": 51, "Si": 37}, "structure": {"method": "A learned potential's quench, last relaxed in r²SCAN+rVV10 by our DFT code.", "cubic_cell_side_angstrom": 10.915, "positions_angstrom": {"B": [[3.45, 10.19, 0.85], [2.36, 10.12, 9.07], [10.53, 8.64, 2.43], [10.14, 8.07, 3.96], [7.42, 5.01, 5.7], [10.37, 1.9, 2.3], [1.36, 5.38, 1.47], [10.76, 1.57, 3.98], [5.44, 8.37, 10.66], [1.44, 2.24, 4.16], [4.62, 0.15, 10.65], [1.51, 4.06, 4.07], [2.61, 8.57, 0.48], [8.44, 7.46, 8.69], [9.95, 9.75, 3.79], [10.64, 5.21, 2.08], [0.69, 2.51, 1.21], [3.02, 0.3, 10.24], [7.8, 3.27, 5.71], [1.01, 5.51, 3.15], [8.52, 10.73, 3.76], [6.9, 2.25, 6.82], [9.97, 0.3, 4.78], [9.75, 2.94, 3.48], [2.03, 8.56, 9.74], [1.89, 9.99, 10.69], [6.1, 5.49, 6.89], [0.29, 4.21, 0.8], [10.53, 4.57, 3.72], [0.09, 3.17, 4.62], [2.38, 4.58, 2.6], [4.2, 8.47, 0.93], [5.63, 9.88, 9.97], [6.75, 3.95, 4.5], [8.11, 8.98, 8.24], [5.28, 9.8, 0.7], [4.92, 8.66, 9.03], [1.93, 3.78, 1.12], [2.12, 2.83, 2.62], [5.19, 2.41, 6.4], [3.73, 7.8, 10.14], [5.72, 5.11, 5.21], [3.33, 8.8, 8.58], [1.04, 1.42, 2.7], [10.05, 3.58, 1.89], [4.19, 10.4, 8.97], [10.84, 7.93, 6.93], [6.42, 2.36, 5.17], [5.08, 3.45, 4.94]], "H": [[7.41, 1.23, 7.11], [5.63, 8.11, 8.26], [4.49, 0.11, 8.0], [8.61, 9.1, 5.52], [8.44, 6.58, 7.85], [9.85, 7.36, 6.52], [8.65, 0.64, 4.76], [1.49, 0.37, 2.38], [1.72, 6.29, 0.8], [10.75, 9.98, 2.76], [2.23, 4.35, 4.97], [4.07, 5.2, 0.32], [4.65, 9.84, 3.26], [3.48, 4.9, 2.88], [2.63, 1.42, 10.23], [2.68, 3.56, 0.23], [3.18, 10.7, 1.88], [4.17, 2.16, 8.86], [0.66, 8.58, 1.83], [7.36, 8.07, 4.17], [5.14, 1.19, 10.84], [1.96, 7.96, 1.22], [5.4, 6.06, 4.57], [8.88, 2.84, 5.63], [10.58, 3.14, 5.77], [0.82, 10.41, 0.23], [3.22, 2.27, 2.45], [8.96, 3.67, 1.4], [4.97, 8.84, 6.28], [8.19, 5.88, 5.43], [4.4, 1.52, 6.46], [6.53, 1.4, 4.46], [6.7, 10.36, 6.17], [6.64, 7.98, 5.97], [6.07, 6.65, 7.12], [2.25, 1.87, 4.95], [1.09, 7.88, 9.51], [9.81, 5.23, 4.4], [5.18, 10.78, 5.3], [9.88, 1.04, 1.55], [4.32, 2.8, 0.44], [7.53, 6.0, 3.0], [6.05, 10.08, 1.57], [7.03, 4.04, 3.35], [0.75, 1.83, 0.24], [1.49, 10.57, 8.31], [6.35, 7.61, 10.77], [9.43, 7.2, 4.32], [8.6, 2.91, 3.67], [9.78, 6.0, 1.92], [7.47, 10.23, 4.02]], "Si": [[7.46, 9.12, 6.43], [10.62, 5.08, 10.07], [5.72, 4.88, 8.88], [5.41, 5.34, 1.35], [3.29, 7.5, 4.12], [5.56, 2.62, 8.5], [8.9, 8.1, 1.36], [8.56, 10.17, 0.52], [1.74, 5.12, 8.97], [7.46, 2.68, 0.62], [7.63, 4.14, 7.53], [9.6, 1.6, 8.74], [7.41, 10.27, 9.46], [3.07, 6.22, 5.95], [0.28, 9.1, 5.38], [8.94, 6.69, 10.44], [1.61, 0.89, 7.13], [3.77, 5.86, 9.8], [7.39, 1.59, 9.51], [4.91, 7.36, 2.41], [3.59, 8.46, 6.6], [7.22, 7.45, 2.85], [4.3, 4.34, 6.64], [1.11, 6.41, 7.05], [10.05, 9.29, 8.07], [0.49, 4.21, 6.79], [7.24, 5.05, 10.78], [10.24, 0.39, 6.83], [10.27, 10.59, 10.0], [2.31, 3.14, 7.7], [4.2, 10.88, 4.21], [8.33, 0.91, 2.07], [2.38, 10.18, 5.51], [4.55, 2.2, 3.49], [5.36, 3.0, 1.47], [9.77, 3.84, 8.37], [1.04, 7.42, 3.65]]}}, "density": {"method": "It's an input.", "g_per_cm3": 2.07}, "pressure": {"method": "The static pressure at that density, in r²SCAN+rVV10 by our DFT code.", "known_error": "It was within 1.5 GPa of VASP's in 19 films. It depends on the quench, and isn't a prediction of a deposited film's stress.", "gpa": 7.8}, "thermal_conductivity": {"method": "Calculated by the harmonic theory of Allen and Feldman, in r²SCAN+rVV10 without spin, by our plane-wave PAW DFT code. That relaxed the cell's atoms again at its volume, to 0.003 eV/Å, and found its force constants by perturbation theory, at 500 eV and the k-point (¼, ¼, ¼). They were interpolated to 4×4×4 wavevectors. The long-ranged forces of the Born charges are left out in this cell, where the filled and empty levels at that k-point, which may be a defect's, lie within 0.5 eV, and the levels there are smeared by 0.05 eV. A mode's diffusivity sums its couplings to the others by the heat flux, and we gave that sum's delta function a Gaussian's standard deviation of 1.6 meV, which is four spacings of the lower half of the modes. The modes have Bose–Einstein statistics, and the structure is frozen at every temperature. Anharmonicity, the long free paths of sound waves, any electrons' heat and a film's interfaces are left out.", "known_error": "It failed its check, and can read far too low. For 17 films of silicon nitride, silicon and carbon at room temperature, it gave a median 0.7 of the measured value, and 0.4 to 1.0 for eight in ten. It told them apart no better than one constant does. Hydrogenated silicon came out at a third of the measured value, and a bulk diamond-like carbon at under a tenth. Three carbon films read 0.8 to 1.5 at room temperature, and 0.4 to 0.9 at 100 K.", "cautions": ["Some of these results are doubtful; see the notes after them."], "at_300_k_w_per_m_k": 0.574, "along_x_y_and_z_at_300_k_w_per_m_k": [0.56, 0.618, 0.545], "by_temperature_w_per_m_k": {"100 K": 0.325, "150 K": 0.426, "200 K": 0.493, "250 K": 0.54, "300 K": 0.574, "400 K": 0.619, "500 K": 0.646, "600 K": 0.663}, "notes_on_the_results": {"cautions": ["In this cell, halving or doubling the Gaussian changes the value at 100 K by 10%."]}}, "run_times": ["r²SCAN+rVV10 relaxation, perturbation theory and Allen–Feldman sums in our DFT code (137 atoms): 441 s on 16 vCPUs (AMD EPYC)."]}